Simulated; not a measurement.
{"material": "amorphous Si₀.₆Mg₀.₄O₁.₆ on Si", "family": "amorphous insulators on silicon, germanium and other cubic channels", "design": {"channel": "Si", "host": "Si", "guest": "Mg", "share": 0.4, "nitrogen": 0}, "what": "band alignment of amorphous Si₀.₆Mg₀.₄O₁.₆ and Si(001), as the mean of 10 stacks", "method": "A stack is periodic, with two abrupt interfaces on Si(001), and has no native oxide, interlayer, hydrogen or fixed charge. The insulator has just enough extra anions to take the electrons of the faces' cut bonds. The insulator was melted and quenched between the faces by the learned potential PET-MAD, with every mass set to 25 u, under restraints that keep the channel whole, its back bonds free of anions, the anions apart and the film unpolarised. Then r²SCAN relaxed it for up to about eight steps at one k-point, with the channel's inner planes held, and lined up the two sides by the potentials at their atoms. The insulator's edges are medians over 6 cells of the glass alone, which PET-MAD quenched and r²SCAN relaxed. They are from PBE0 with 1/ε∞ of exact exchange, in one snapshot of PET-MAD's zero-point and 300 K vibrations. The channel's edges are HSE06's at r²SCAN's lattice, with the valence edge raised as spin–orbit coupling raises r²SCAN's. The code is our DFT code, but for the channel's lattice and spin–orbit shift and the glass's ε∞, which are VASP's. The optical permittivity is from r²SCAN in VASP.", "check_against_measurements": {"summary": "This method failed its check, against internal photoemission from one group on 12 channels and photoemission from seven groups on silicon. Between channels, a change in the insulator's conduction edge over the channel's valence edge was 0.68 eV off (root mean square), where 0.5 was allowed and predicting no change gives 0.70. A change of insulator was 0.69 eV off for electrons, against 0.64, and 0.87 for holes, against 0.92. Without silica, both were about twice as far off as predicting no change. Against internal photoemission, the conduction edges of insulators other than silica lay 0.5 eV too low on silicon, on average, and 0.5 eV too high on germanium. Barriers for holes were 0.7 eV too high on average, and Al₂O₃'s and HfO₂'s on silicon 0.9 to 2.3 eV too high. Nine of the alloy channels weren't compared, SiGe among them. The channel's gap, which the barrier for electrons subtracts, is unchecked, as are the density, the permittivity and the bonds.", "properties": {}}, "caveats": ["The potential feels no long-range field, and it sets where the ions near the interface end up, and so the interface's dipole. Melting eight pairs again in r²SCAN moved their mean barriers by up to 0.7 eV, and the standard errors leave that out.", "A stack has a gap if r²SCAN gives it over 0.3 eV at its one k-point. The others are averaged in, and the mean is unsound if they are the majority.", "By our own rule, a cell is partly crystallised if its cations' strongest Bragg peak is over half a perfect crystal's. Glassy ones have 0.15 to 0.4 of it, and some lie between.", "The hybrid's gaps of these glasses can miss those of real films by about 2 eV either way. Silica's is 9.9 eV against a measured 8.9 (Afanas'ev and Stesmans, 2000)."], "against_photoemission": "This very pair wasn't compared. In the check's Si₀.₆Hf₀.₄O₂ on Si, the insulator's conduction edge over the channel's valence edge is 0.28 eV above one group's measured value, and the barrier for holes is 1.22 eV above one group's measured value. In the check's SiO₂ on Si, the insulator's conduction edge over the channel's valence edge is 0.11 eV below the median of 3 series of measurements (whose values span 0.2 eV), and the barrier for holes is 1.13 eV above the median of 5 series of measurements (whose values span 0.5 eV). This design may miss by another amount.", "percent_of_stacks_with_a_gap": 100.0, "channel_gap_ev": 1.117, "values": {"electron_barrier_ev": 2.216, "hole_barrier_ev": 4.671, "insulator_gap_ev": 8.004, "density_g_cm3": 2.463, "optical_permittivity": 2.311}, "standard_errors_of_sampling": {"electron_barrier_ev": 0.131, "hole_barrier_ev": 0.151, "insulator_gap_ev": 0.13, "density_g_cm3": 0.045, "optical_permittivity": 0.027}, "standard_deviation_between_stacks_ev": 0.375, "with_the_glass_edges_from": {"r2scan": {"electron_barrier_ev": 1.188, "hole_barrier_ev": 2.466}, "hse06": {"electron_barrier_ev": 1.425, "hole_barrier_ev": 3.316}, "dielectric_dependent_pbe0_at_rest": {"electron_barrier_ev": 2.344, "hole_barrier_ev": 4.914}}, "partly_crystallised_but_counted_with_the_rest": {"stacks": "0 of 10", "cells_of_the_glass": "0 of 6"}, "definitions": "The barrier for holes is the channel's valence edge less the insulator's, and that for electrons is the insulator's conduction edge less the channel's. By our own rule, the glass's valence edge passes over one filled level for every 20 anions, which in oxides usually puts it 0.2 to 0.7 eV under the highest, and with nitrogen can put it further. Its conduction edge passes over up to as many empty levels that are spread over fewer than ten atoms.", "run_times": ["r²SCAN and HSE06 on the channel's crystal in our DFT code (8 atoms): 26 s on 16 vCPUs (Intel Xeon).", "melt, quench and vibrations of the glass with PET-MAD, 6 runs (117 atoms): 1,470 to 2,475 s each on 4 vCPUs (AMD EPYC, Intel Xeon).", "r²SCAN relaxation of the glass in our DFT code, 6 runs (117 atoms): 83 to 596 s each on 16 vCPUs (AMD EPYC, Intel Xeon).", "levels of the glass in our DFT code, once with HSE06 and twice with dielectric-dependent PBE0, 6 runs (117 atoms): 192 to 571 s each on 16 vCPUs (AMD EPYC, Intel Xeon).", "melt and quench of the insulator on the channel with PET-MAD, 10 runs (234 atoms): 640 to 1,475 s each on 16 vCPUs (AMD EPYC, Intel Xeon).", "r²SCAN relaxation of the stack in our DFT code, 10 runs (234 atoms): 103 to 280 s each on 16 vCPUs (AMD EPYC, Intel Xeon)."]}